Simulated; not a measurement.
{"formula": "La3MnWO6S3", "space_group": "P6_3/m", "property": "magnetic ground state among collinear orders", "method": {"name": "r²SCAN", "program": "dft", "known_error": "On insulators without a U in our tests, it told rightly whether a magnet has a net moment or is an antiferromagnet in 124 of 135, missed measured ordered moments by 0.4 μB on average, and gave an order to 9 of 22 that really have none. Its competing phases and elements may have used any of our builds. Put on one zero, their energies agreed within 0.13 meV per atom in nine of ten, but about one magnetic run in fifty ended in another state."}, "notes": ["The moments are spins alone, and a site's is that within a sphere whose radius is about 0.4 of its atom's shortest bond.", "The values with spin–orbit coupling rest on a further run, with no atom moved and the spins started along c. All the others leave it out."], "caution": "Some of these results are doubtful; see the notes after them.", "values": {"magnetic_order": "antiferromagnetic", "kind_of_order_is_decided_in_this_method": true, "net_moment_μB_per_formula_unit": 0.0, "site_moments_μB": {"Mn": [3.5, -3.5]}, "with_spin_orbit": {"sizes_of_spin_moments_μB": {"Mn": 3.5}}, "without_it_on_the_same_k_points": {"sizes_of_spin_moments_μB": {"Mn": 3.5}}, "list_of_orders": [{"order": "the ground state's order (spins opposed in half of the Mn–Mn pairs at 2.78 Å and 2/3 at 9.47 Å)", "energy_meV_per_magnetic_atom": -18.9}, {"order": "spins opposed in half of the Mn–Mn pairs at 2.78 Å and none at 9.47 Å", "energy_meV_per_magnetic_atom": -18.7}, {"order": "parallel spins", "energy_meV_per_magnetic_atom": 0}, {"order": "spins opposed in none of the Mn–Mn pairs at 2.78 Å and 2/3 at 9.47 Å", "energy_meV_per_magnetic_atom": 0.0}, {"order": "spins opposed in all of the Mn–Mn pairs at 2.78 Å and 2/3 at 9.47 Å", "energy_meV_per_magnetic_atom": 94}]}, "structure": {"cell": {"a": 9.466, "c": 5.554}, "sites": [["La", "6h", 0.4081, 0.0888, 0.25], ["Mn", "2b", 0, 0, 0], ["W", "2c", "1/3", "2/3", 0.25], ["O", "12i", 0.1631, 0.5288, 0.0267], ["S", "6h", 0.0447, 0.8179, 0.25]], "relaxed_in": "r²SCAN", "starting_structure": "a calculated one from the Alexandria database"}, "ground_state": {"method": "r²SCAN", "program": "dft", "energy_above_hull_meV_per_atom": 0}, "notes_on_the_results": {"notes": ["By their coarse meshes of k-points, the list's energies can be several meV off.", "Spins are opposed in half of the Mn–Mn pairs at 2.78 Å. The spins form (101) layers 2.3 Å apart, two up and two down.", "This is the lowest state found from six collinear starts. The list's distances and energies, per Mn, are from rougher runs with fewer k-points, on the structure relaxed from parallel spins. With the two compared states relaxed and with the full k-points, this state lies 19.4 meV per Mn below parallel spins. The list leaves out further states, from +96 up. In the list, the states at 0 and +94 are metals.", "Without a U, the gap in r²SCAN of a compound with moments on an open d shell can be several times too narrow."]}}